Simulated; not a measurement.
{"formula": "ZnSiN2", "space_group": "I-42d", "property": "band gap", "method": {"name": "HSE06, without phonons or spin–orbit coupling, but for the values that name the coupling", "program": "dft"}, "notes": ["HSE06's band edges were sought on its k-mesh, at points where the ground state's bands lie at or near their edges, and where its own levels pointed to a narrower gap. So a place that symmetry doesn't fix is usually taken from those bands, and is only rough.", "Coordinates of k are in the reciprocal axes of the conventional cell."], "values": {"band_gap_eV": 4.59, "gap_type": "indirect", "valence_top_at": "near k = (0.61, 0, 0)", "conduction_bottom_at": "Γ", "least_direct_gap_eV": 4.76, "least_direct_gap_at": "Γ", "band_gap_with_spin_orbit_eV": 4.58}, "structure": {"cell": {"a": 4.441, "c": 8.299}, "sites": [["Zn", "4a", 0, 0, 0], ["Si", "4b", 0, 0, 0.5], ["N", "8d", 0.3062, 0.25, 0.125]], "relaxed_in": "r²SCAN", "starting_structure": "a calculated one from the Alexandria database"}, "ground_state": {"method": "r²SCAN", "program": "dft", "energy_above_hull_meV_per_atom": 7, "band_gap_eV": 3.76, "magnetic_order": "none"}, "notes_on_the_results": {"notes": ["The gap with spin–orbit coupling is HSE06's, less the 0.01 eV that the coupling takes from the gap in r²SCAN on this structure.", "The remaining notes are on the crystal's structure and ground state.", "The crystal lies 7 meV per atom above another structure of this formula, one from the Materials Project in space group Pna2_1."], "on_the_method": {"known_error": "In our tests on crystals other than halides to which it gave 4 to 6 eV, HSE06 missed 14 measured band gaps by 0.4 eV on average, nearly always too narrow, and 28 edges of absorption by as much, either way."}}, "run_times": {"this_property": ["HSE06 single point with band energies (8 atoms, 75 k-points, bands at 2 k-points): 10 s on 16 vCPUs (AMD EPYC).", "r²SCAN+SOC single point with band energies (8 atoms, 5×5×5 k-mesh, with a search for the band edges over many further k-points): 7 s on 16 vCPUs (AMD EPYC).", "Together these used 4.5 vCPU-minutes.", "Of these, the runs added for a study of the band edges with spin–orbit coupling (methods run: r²SCAN+SOC) used 1.9 vCPU-minutes.", "A calculation may also rest on runs that weren't added for it."]}}